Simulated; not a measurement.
{"formula": "C17H12N2O3", "space_group": "Cc", "property": "effective masses", "method": {"name": "r²SCAN+rVV10 without spin–orbit coupling or phonons, as the bare bands' conductivity masses, averaged over each edge's carriers at 300 K", "program": "The DFT code and BoltzTraP2 26.3.1"}, "notes": ["A carrier's mass is the harmonic mean over directions.", "The distance to the next band is the least at one k-point, among the states within 0.1 eV of the edge.", "A density-of-states mass gives the effective density of states at 300 K, and can lie under the conductivity mass where a band isn't parabolic.", "Values are capped at 50 mₑ. A heavier mass is only rough, and the interpolation's noise can make it far too light.", "Coordinates of k are in the reciprocal axes of the conventional cell.", "The remaining notes are on the crystal's structure and ground state.", "In a crystal of molecules, the gap in r²SCAN+rVV10 was typically 35 to 45% narrower than by G₀W₀ in our tests."], "caution": "Some of these results are doubtful; see the notes after them.", "values": {"electron_mass_mₑ": 1.7, "electron_masses_by_direction_mₑ": {"at 18° from [10−1]": 1.1, "at 34° from the normal to the ab plane": 1.8, "along b": 3.1}, "electron_density_of_states_mass_mₑ": 1.7, "effective_density_of_conduction_states_at_300_K_per_cm3": 5.5e+19, "conduction_bottom_at": "zone-boundary point k = (1, 0, 0)", "distance_to_the_next_conduction_band_eV": 0.24, "hole_mass_mₑ": 16, "hole_masses_by_direction_mₑ": {"along c": 6.6, "along b": 40, "normal to the bc plane": "over 50"}, "hole_density_of_states_mass_mₑ": 12, "effective_density_of_valence_states_at_300_K_per_cm3": 1.1e+21, "valence_top_at": "near k = (1, 0.27, 0)", "distance_to_the_next_valence_band_eV": 0.0}, "structure": {"cell": {"a": 25.758, "b": 6.115, "c": 8.286, "beta": 105.42}, "sites": [["C", "4a", 0, -0.0023, 0], ["C", "4a", 0.0246, 0.1413, 0.9133], ["C", "4a", 0.1027, 0.5054, 0.7004], ["C", "4a", 0.1472, 0.3665, 0.1646], ["C", "4a", 0.1578, 0.1494, 0.2226], ["C", "4a", 0.1804, 0.4676, 0.0812], ["C", "4a", 0.2021, 0.0408, 0.2018], ["C", "4a", 0.2258, 0.3589, 0.0565], ["C", "4a", 0.2376, 0.1424, 0.1206], ["C", "4a", 0.2609, 0.4572, 0.9719], ["C", "4a", 0.2837, 0.0333, 0.1003], ["C", "4a", 0.3053, 0.3486, 0.9527], ["C", "4a", 0.3171, 0.1344, 0.0181], ["C", "4a", 0.3899, 0.1412, 0.5682], ["C", "4a", 0.4362, 0.2194, 0.5077], ["C", "4a", 0.4552, 0.4318, 0.5476], ["C", "4a", 0.4641, 0.0862, 0.423], ["H", "4a", 0.0177, 0.162, 0.5337], ["H", "4a", 0.0448, 0.4847, 0.3033], ["H", "4a", 0.0596, 0.0938, 0.8726], ["H", "4a", 0.131, 0.0699, 0.285], ["H", "4a", 0.1714, 0.3665, 0.5364], ["H", "4a", 0.2104, 0.1246, 0.7484], ["H", "4a", 0.2519, 0.3792, 0.4217], ["H", "4a", 0.2916, 0.1317, 0.6467], ["H", "4a", 0.3317, 0.4236, 0.8858], ["H", "4a", 0.3727, 0.0922, 0.8842], ["H", "4a", 0.4347, 0.4639, 0.117], ["H", "4a", 0.4526, 0.0829, 0.8941], ["O", "4a", 0.0707, 0.3788, 0.2696], ["O", "4a", 0.0968, 0.3096, 0.6717], ["O", "4a", 0.3794, 0.2322, 0.689], ["N", "4a", 0.007, 0.3455, 0.8757], ["N", "4a", 0.3625, 0.0327, 0.9868]], "relaxed_in": "r²SCAN+rVV10", "starting_structure": "a measured one from the Crystallography Open Database"}, "ground_state": {"method": "r²SCAN+rVV10", "program": "dft", "energy_above_hull_meV_per_atom": 187, "magnetic_order": "none"}, "notes_on_the_results": {"notes": ["Holes, whose edge lies at a point near k = (1, 0.27, 0): 6.59 mₑ along c, 39.5 along b and 120 normal to the bc plane, with a harmonic mean of 16.2. Their density-of-states mass, with all bands and valleys, is 12.5 mₑ. At the edge's own wavevector, the next band lies 0.26 eV lower. Among the states within 0.1 eV of the edge, that vertical distance falls to zero.", "The remaining notes are on the crystal's structure and ground state.", "Its volume ends 7% smaller than in the measured structure from which it began. The calculation leaves out thermal and zero-point expansion."], "on_the_method": {"known_error": "We have no test on crystals of molecules or on bands as narrow as its holes', whose masses depend strongly on the functional, and whose real carriers often hop as small polarons."}}, "run_times": {"this_property": ["r²SCAN+rVV10 single point with band energies, 6 runs (68 atoms, 15 k-points): from 9 s (bands at 1 k-point) to 2.4 min (bands at 257 k-points) on 16 vCPUs, summing to 7.8 min.", "BoltzTraP2, band interpolation and Boltzmann transport (68 atoms, 4 bands, 479 irreducible k-points): 3 s on 4 vCPUs (Intel Xeon).", "Together these used 2.1 vCPU-hours."]}}